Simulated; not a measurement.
{"formula": "SrTiO3", "space_group": "Pm-3m", "property": "refractive index and optical absorption", "method": {"name": "r²SCAN by independent particles, moved to HSE06's gap, without excitons, local fields, phonons or spin–orbit coupling", "program": "dft", "known_error": "In our tests on 54 crystals with direct gaps over 1.2 eV, it missed the refractive index measured below the gap by 3% on average, while Abbe numbers were about a quarter too high, and absorption near the edge was often only half the measured."}, "notes": ["The onsets share the error of HSE06's gap. In our tests on 25 oxides of early transition metals to which it gave 2 to 4 eV, HSE06 missed the measured gap, mostly an edge of absorption, by 0.4 eV on average, and was usually too wide.", "The remaining notes are on the crystal's structure and ground state.", "The gap in r²SCAN is typically 20 to 30% too narrow, by our tests."], "values": {"refractive_index_at_long_wavelengths": 2.23, "electronic_permittivity": 4.96, "refractive_index_at_589_nm": 2.32, "abbe_number": 18, "onset_of_direct_absorption_at_1_per_μm_eV": 3.72, "onset_above_band_gap_eV": 0.39, "onset_of_direct_absorption_at_10_per_μm_eV": 4.06, "direct_absorption_at_589_nm_per_μm": 0, "efficiency_of_an_ideal_solar_cell_0.5_μm_thick_by_direct_absorption_percent": 0.4}, "measured": ["The measured electronic permittivity is 5.1, for light of 0.9 eV, at 300 K, by ellipsometry, on a single crystal (Rössle et al., arXiv:1309.1245, 2013).", "The measured refractive index is 2.264, for light of 2,000 nm, by minimum deviation in a prism, on a single crystal (Bond, Journal of Applied Physics, 1965).", "An index that is measured with visible or near-infrared light lies above its long-wavelength limit, and the more so the nearer the light is to the gap.", "Measured: electronic permittivity 6.1 (refractive index squared).", "Measured: electronic permittivity 5.8 (powder, infrared reflectivity fit).", "Measured: electronic permittivity 6.1 (from refractive index squared).", "Measured: refractive index 2.49 (average index).", "Measured: refractive index 2.49.", "Measured: refractive index 2.3977 (at 610 nm)."], "structure": {"cell": {"a": 3.907}, "sites": [["Sr", "1a", 0, 0, 0], ["Ti", "1b", 0.5, 0.5, 0.5], ["O", "3c", 0, 0.5, 0.5]], "relaxed_in": "r²SCAN", "starting_structure": "a measured one from the Crystallography Open Database"}, "ground_state": {"method": "r²SCAN", "program": "dft", "energy_above_hull_meV_per_atom": 0, "magnetic_order": "none"}, "notes_on_the_results": {"notes": ["Every transition is moved up by 1.08 eV, which makes the least direct gap 3.71 eV, as in HSE06. The band gap in HSE06 is 3.34 eV, and without phonons nothing is absorbed between the two.", "The transition across r²SCAN's least direct gap, at Γ, is weak: its Kane energy 2|p|²/m is 1.0 eV, as a mean over polarisations. Several states lie at each end, and the Kane energy is summed over those at one end. The first transition at that point whose mean Kane energy is 1 eV or more lies 0.84 eV higher.", "Up to 11 eV, the mean ε₂, smoothed, has peaks of 8.8 at 5.8 eV and 4.6 at 9.1 eV."]}, "run_times": {"this_property": ["HSE06 single point (5 atoms, 128 k-points): 3 s on 16 vCPUs (AMD EPYC).", "r²SCAN single point with independent-particle optics, 2 runs (5 atoms, 256 k-points): 4 s (1 k-point for the optics, 19 empty bands) and 11 s (25 empty bands) on 4 vCPUs (Intel Xeon).", "Together these used 1.8 vCPU-minutes."]}}